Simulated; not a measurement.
{"formula": "Ca2Al3Ge", "space_group": "Pmm2", "property": "relaxed structure and formation energy", "method": {"name": "r²SCAN", "program": "dft", "known_error": "On alloys and other crystals with few anions or none in our tests, it missed measured formation enthalpies by 0.05 eV per atom and volumes by 1.5% on average. Its competing phases and elements may have used any of our builds. Put on one zero, their energies agreed within 0.13 meV per atom in nine of ten, but about one magnetic run in fifty ended in another state."}, "notes": ["A learned potential took the relaxation's first steps, and DFT finished it. No distortion of lower symmetry was looked for, except any that an order of spins or orbitals brings, so the crystal may be unstable against one.", "The hull is built from a list of measured and predicted phases of these elements, in the same method. Most of those were relaxed by a learned potential and then loosely by DFT, which in a few left the potential's cell as it was.", "The states at the Fermi level are averaged over about 0.1 eV.", "A label such as Ca1 counts that element's sites, in the structure's order.", "The formation energy is relative to fcc Ca, fcc Al and diamond Ge."], "caution": "Some of these results are doubtful; see the notes after them.", "structure": {"cell": {"a": 4.331, "b": 4.451, "c": 7.494}, "sites": [["Ca", "1a", 0, 0, 0], ["Ca", "1c", 0.5, 0, 0.491], ["Al", "1b", 0, 0.5, 0.3287], ["Al", "1b", 0, 0.5, 0.6648], ["Al", "1d", 0.5, 0.5, 0.831], ["Ge", "1d", 0.5, 0.5, 0.1609]], "relaxed_in": "r²SCAN", "before_relaxation": {"source": "a guess, made by putting other elements into a known structure and scaling its cell", "space_group": "Pmm2", "cell": {"a": 4.347, "b": 4.49, "c": 7.459}, "sites": [["Ca", "1a", 0, 0, 0], ["Ca", "1c", 0.5, 0, 0.494], ["Al", "1b", 0, 0.5, 0.3351], ["Al", "1b", 0, 0.5, 0.668], ["Al", "1d", 0.5, 0.5, 0.8251], ["Ge", "1d", 0.5, 0.5, 0.1615]]}}, "values": {"formation_energy_eV_per_atom": -0.391, "energy_above_hull_meV_per_atom": 73, "cohesive_energy_eV_per_atom": 3.53, "band_gap_eV": 0.0, "states_at_fermi_level_per_eV_per_atom": 0.38, "unenhanced_sommerfeld_coefficient_mJ_per_K2_per_mol_of_atoms": 0.9, "density_g_per_cm3": 2.69, "volume_Å3_per_atom": 24.08, "magnetic_order": "none", "dimensions_of_bonding": 3, "is_polar": true, "nearest_neighbours_Å": {"Al–Ge": 2.47, "Al–Al": 2.5, "Ca–Al": 3.32, "Ca–Ge": 3.33}, "neighbours": {"Ca1": "8 Al (2 at 3.32, 4 at 3.35 and 2 at 3.36 Å) and 4 Ge at 3.33 Å", "Ca2": "2 Ge at 3.33 Å and 10 Al (4 at 3.33, 4 at 3.37 and 2 at 3.38 Å)", "Al1": "2 Ge at 2.50 Å, 1 Al at 2.52 Å and 6 Ca (2 at 3.32 and 4 at 3.33 Å)", "Al2": "3 Al (2 at 2.50 and 1 at 2.52 Å) and 6 Ca (2 at 3.36 and 4 at 3.37 Å)", "Al3": "1 Ge at 2.47 Å, 2 Al at 2.50 Å and 6 Ca (4 at 3.35 and 2 at 3.38 Å)", "Ge": "3 Al (1 at 2.47 and 2 at 2.50 Å) and 6 Ca at 3.33 Å"}, "lowest_mixture_of_other_formulas": [{"formula": "CaAl2", "space_group": "Fd-3m", "share_of_atoms": 0.562, "formation_energy_eV_per_atom": -0.363, "structure_is_from": "the Materials Project"}, {"formula": "Ca3Al2Ge3", "space_group": "Pnma", "share_of_atoms": 0.333, "formation_energy_eV_per_atom": -0.628, "structure_is_from": "the Materials Project"}, {"formula": "CaAl2Ge2", "space_group": "P-3m1", "share_of_atoms": 0.104, "formation_energy_eV_per_atom": -0.481, "structure_is_from": "the Materials Project"}], "energy_above_that_mixture_meV_per_atom": 73}, "notes_on_the_results": {"notes": ["Another structure of this formula, one from Alexandria in space group R-3m, lies 19 meV per atom below the crystal. That structure has a formation energy of −0.409 eV per atom and 20.7 Å³ per atom, and is listed with 6 atoms in its primitive cell. On its own mesh of k-points, that structure's gap is zero in r²SCAN.", "No lower state came from starting with parallel or opposed spins."]}, "run_times": {"relaxation_and_ground_state": ["The learned potential PET-MAD, first guess at the structure, which DFT may not use (6 atoms): 11 s on 4 vCPUs (AMD EPYC).", "r²SCAN single point, 11 runs: from 8 s (6 atoms, 224 k-points, light settings) to 33 s (12 atoms, 112 k-points, spin-polarised, light settings) on 4 vCPUs (Intel Xeon), summing to 3.2 min.", "r²SCAN single point (12 atoms, 128 k-points, spin-polarised, light settings): 15 s on 16 vCPUs (Intel Xeon).", "r²SCAN relaxation (6 atoms, 280 k-points, 5 steps): 56 s on 4 vCPUs (Intel Xeon).", "r²SCAN single point with band energies (6 atoms, 300 k-points, bands at 282 k-points): 9 s on 16 vCPUs (Intel Xeon).", "Together these used 24 vCPU-minutes."]}}